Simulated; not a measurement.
{"formula": "Tl3TaS4", "space_group": "I-43m", "property": "band gap under pressure", "method": {"name": "r²SCAN+rVV10, from cells of slightly less and more volume with the shape and atoms relaxed, at 0 K", "program": "dft", "known_error": "In our tests of r²SCAN on nine mostly stiff crystals without moments, the gap's dE/d ln V was on average 1.0 eV from the measured one and its dE/dP 7 meV per GPa, though a soft crystal's error per GPa can be many times that."}, "notes": ["The slopes leave out spin–orbit coupling, which can change them.", "The remaining notes are on the crystal's structure and ground state.", "The gap in r²SCAN+rVV10 is typically 20 to 30% too narrow, by our tests.", "With spin–orbit coupling a gap in r²SCAN+rVV10 is usually too narrow, so it needn't be nearer the real one than the gap without."], "structure": {"cell": {"a": 7.652}, "sites": [["Tl", "6b", 0, 0.5, 0.5], ["Ta", "2a", 0, 0, 0], ["S", "8c", 0.1718, 0.1718, 0.1718]], "relaxed_in": "r²SCAN+rVV10", "starting_structure": "a measured one from the Crystallography Open Database"}, "values": {"gap_slope_with_pressure_meV_per_GPa": null, "gap_slope_with_log_volume_eV": null, "least_direct_gap_slope_with_log_volume_eV": 2.88, "hydrostatic_bulk_modulus_GPa": 27.7}, "ground_state": {"method": "r²SCAN+rVV10", "program": "dft", "energy_above_hull_meV_per_atom": 0, "band_gap_eV": 2.81, "band_gap_with_spin_orbit_eV": 2.25, "magnetic_order": "none"}, "notes_on_the_results": {"notes": ["With 2% less and more volume (steps of 0.02 in ln V), and the shape and atoms relaxed, the pressure changes by +0.58 and −0.53 GPa, which is a bulk modulus of 27.7 GPa.", "The r²SCAN+rVV10 gap changes by −51 meV when squeezed and by +16 meV when stretched. Those make no single slope, as the bottom of the conduction bands moves to another k-point when squeezed. The squeezed side alone gives a dE/d ln V of 2.53 eV and the stretched side 0.79, and neither counts as a result.", "The least direct gap changes by −61 meV when squeezed and by +54 meV when stretched, so its dE/d ln V is 2.88 eV and its dE/dP is −104.0 meV per GPa."]}, "run_times": {"this_property": ["r²SCAN+rVV10 relaxation in a fixed cell, 3 runs (8 atoms, 6×6×6 k-mesh): from 13 s (1 step) to 23 s (3 steps) on 4 vCPUs (AMD EPYC), summing to 57 s.", "r²SCAN+rVV10 single point with band energies, 3 runs (8 atoms, 4×4×4 k-mesh, bands at 22 k-points): 10 to 11 s each on 4 vCPUs (AMD EPYC), summing to 31 s.", "Together these used 5.9 vCPU-minutes."]}}